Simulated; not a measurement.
{"fragment": "SiCl2CH3", "formula": "SiCH3Cl2", "face": "Ru(0001)", "about": "Part of a network of reactions for the thermal atomic layer deposition of Ru on itself. The slab was cut from the crystal at rev-vdW-DF2's lattice (a = 2.711, c = 4.276 Å), and is 6.4 Å thick, with its lowest 50% of atoms held. In rev-vdW-DF2's tests of this slab with Cl, CO and an adatom, a finer k-mesh than the energies' moved an energy of adsorption by up to 0.01 eV (0.5%), a wider cell (where the site was the same) by 0.01 eV (0.6%), and more held layers by 0.07 eV (3.3%), where the percentages are of those energies' mean size.", "method": "Plane-wave PAW DFT. rev-vdW-DF2 made the structures and vibrations, from starts that learned potentials proposed, and r²SCAN+rVV10, optB88-vdW and RPBE are single points on those structures. optB88-vdW is close kin to rev-vdW-DF2, so their agreement shows little, and RPBE has no dispersion, so it binds large fragments too weakly. A star marks what is adsorbed. Each fragment is alone in its cell on a clean face, where a film that grows is crowded and rough. Energies are electronic, with no zero-point energy unless they say so. The slab is Ru64, with its lowest 32 atoms held, in a cell of 1.02 nm² by 25 Å, with a dipole correction. Its k-mesh is 2×2 shifted for structures and 3×3 shifted for energies, which are extrapolated from a Gaussian smearing of 0.2 eV. Each energy had a search for lower electronic states. rev-vdW-DF2's also tested for a magnet, and the other methods have spin only where it found one. Free molecules and solids were relaxed in rev-vdW-DF2 too, in cells and meshes of their own, and each method has one cutoff for them and the slab. Atoms count as bonded within 1.22 times the sum of their covalent radii plus 0.1 Å, and hollows of different stacking aren't told apart. Wavenumbers are with the slab held still, so by the reduced mass the stretch of a bond to one of its atoms is too low, by up to about half where that atom is much the lighter.", "search": "The learned potential PET-MAD relaxed 112 starts, which were made by docking it at random sites. It then tried 64 changes to the lowest. Another learned potential relaxed 144 more starts. DFT relaxed 3 of the proposed structures.", "known_errors": ["Against 9 binding energies of H, O and small molecules on Ru, Rh and Ir, derived from measurements, the mean absolute error was 0.33 eV (29% of the mean size) in rev-vdW-DF2, 0.49 (43%) in r²SCAN+rVV10, 0.33 (29%) in optB88-vdW and 0.29 (25%) in RPBE. In rev-vdW-DF2, all of them were too strong. RPBE's error is mostly that of NH₃ and two alkanes, which it binds too weakly or not at all. In rev-vdW-DF2, 7 differences between them of over 0.2 eV (0.61 on average) were 25% off, and 100% had the right sign. So rev-vdW-DF2 missed our pass mark (0.2 eV and 25%, with differences under 50% off and 85% right in sign). Trends between faces are barely tested. No measured case had a halogen, a precursor or a large ligand, or was on Mo or a compound.", "A random 75 early fragments were searched again, about three times as hard and from another seed. In rev-vdW-DF2 that found a state over 0.1 eV lower (3% of a mean formation energy) in 6 of them, by at most 0.8 eV. The larger ones among them had had about 50 to 65 starts on PET-MAD, where later ones have 112."], "first_starts_that_became_something_else_on_PET-MAD": {"SiClCH3* + Cl*": 26, "SiCH3* + 2 Cl*": 12}, "formation_energy_eV": {"reaction": "CH4(g) + SiH4(g) + 2 HCl(g) → SiCl2CH3* + 3.5 H2(g)", "rev-vdW-DF2": -3.51, "r²SCAN+rVV10": -3.83, "optB88-vdW": -3.5, "RPBE": -2.02, "range": "1.81 eV, 56% of their mean size (0.33 eV without RPBE)", "signs": "agree"}, "in_rev-vdW-DF2": {"bonded": "Si to 1 Ru; Cl to 1 Ru (×2)", "bonds_to_the_slab_Å": {"Si5–Ru(s)": [2.3], "Cl6–Ru(s)": [2.52], "Cl7–Ru(s)": [2.52]}, "own_bonds_Å": {"C1–H2": 1.1, "C1–H3": 1.1, "C1–H4": 1.1, "C1–Si5": 1.87, "Si5–Cl6": 2.22, "Si5–Cl7": 2.22}, "bader_charge_e": -0.04, "bader_charges_e": {"C1": -0.72, "H2": 0.03, "H3": 0.04, "H4": 0.04, "Si5": 1.88, "Cl6": -0.65, "Cl7": -0.65}, "work_function_eV": {"clean": 5.3, "with_it": 4.72}, "d_band_centre_of_the_bonded_atoms_when_clean_eV": -1.46, "largest_move_of_a_slab_atom_Å": 0.05, "wavenumbers_cm-1": "49 58 59 124 149 162 165 186 195 284 330 357 686 756 766 1221 1391 1394 2940 3026 3033", "structure_Å": "C1 0.00 0.00 3.83; H2 0.58 -0.35 4.70; H3 -1.01 -0.44 3.86; H4 -0.10 1.10 3.87; Si5 0.82 -0.47 2.21; Cl6 1.28 -2.62 2.54; Cl7 2.91 0.19 2.54; Ru(s) 0.20 -0.12 0.02; Ru(s) 1.56 -2.51 0.03; Ru(s) 2.95 -0.10 0.03"}, "run_times": ["a search for a fragment's poses with the learned potential PET-MAD (71 atoms): 347 s on 16 vCPUs (AMD EPYC).", "relaxations with a learned potential, and not DFT (71 atoms): 28 s on one shared H100.", "rev-vdW-DF2 relaxation of a slab, 4 runs (64 to 71 atoms): 29 to 218 s each on 16 vCPUs (AMD EPYC).", "rev-vdW-DF2 single point on a slab, with a search for lower electronic states, 3 runs (64 to 71 atoms): 18 to 996 s each on 16 vCPUs (AMD EPYC, Intel Xeon).", "r²SCAN+rVV10 single point on a slab, with a search for lower electronic states, 2 runs (64 to 71 atoms): 115 to 185 s each on 16 vCPUs (AMD EPYC).", "optB88-vdW single point on a slab, with a search for lower electronic states, 2 runs (64 to 71 atoms): 35 to 147 s each on 16 vCPUs (AMD EPYC, Intel Xeon).", "RPBE single point on a slab, with a search for lower electronic states, 2 runs (64 to 71 atoms): 31 to 157 s each on 16 vCPUs (AMD EPYC, Intel Xeon).", "rev-vdW-DF2 force constants of an adsorbate by finite differences in the DFT code, 2 runs (71 atoms): 423 to 812 s each on 16 vCPUs (Intel Xeon)."]}